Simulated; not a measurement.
{"formula": "Rb3Tl3ZnF8", "space_group": "R-3m", "property": "orbital make-up of the electronic states", "method": {"name": "r²SCAN, with Löwdin's projections of the states", "program": "our DFT code", "known_error": "In our tests on 61 crystals, our DFT code and VASP agreed within 0.05 eV on a centre and 1 point on a share nine times in ten, but another choice of orbitals often changes a share by 10 to 60% of itself, and typically moves a centre by 0.1 eV, or by 0.3 for an early metal's d and 0.7 for a metal's p."}, "notes": ["Our DFT code projects the states on free atoms' orbitals, made orthogonal by Löwdin's method, and our own script averages over energy, so counts and shares are approximate.", "A shell's centre is the mean energy of the middle 80% of its filled states, over all its element's atoms, and its marks are the means around their 10% and 90% points. Its count includes its share of the bonds, so a formally empty shell has one too.", "What a shell has below the lowest energy that is counted, as in the 2s bands of N, O and F, is left out, so its count can be short.", "In our tests against measurement (in arXiv:1505.05245 and arXiv:2007.11150), r²SCAN put the d states of Zn and Cd 1.6 to 3.2 eV too high.", "Energies are from the valence-band top, and states are counted down to −12 eV, or −17 for Rb 4p, Tl 6s and Zn 3d. A shell may have gaps between its marks, so its centre is a mean and needn't be a level. Weight in a distant band can pull a mark far out, and the centre too.", "The shares of the highest filled and the lowest empty state are means over any states that are degenerate with them. Those within 0.3 eV can differ, since a flatter band nearby can outweigh that state.", "The rest of the states lies in shells that aren't named, such as most elements' outer s, or in no orbital, as between the atoms. Most metals' empty p shells aren't projected on, so their neighbours' counts and shares take in part of that weight.", "These states are calculated without spin–orbit coupling, which would split Rb 4p and Tl 6p.", "The remaining notes are on the crystal's structure and ground state.", "Without spin–orbit coupling, the gap in r²SCAN of a halide of Tl or Pb is typically about 10% too narrow.", "With spin–orbit coupling a gap in r²SCAN is usually too narrow, so it needn't be nearer the real one than the gap without."], "values": {"filled_shells": {"Rb 4p": {"electrons_per_atom": 6.0, "centre_eV": -8.64, "lower_mark_eV": -9.0, "upper_mark_eV": -8.4}, "Tl 6s": {"electrons_per_atom": 1.8, "centre_eV": -2.44, "lower_mark_eV": -4.4, "upper_mark_eV": 0.0}, "Tl 6p": {"electrons_per_atom": 0.5, "centre_eV": -2.65, "lower_mark_eV": -5.6, "upper_mark_eV": -1.3}, "Zn 3d": {"electrons_per_atom": 10.0, "centre_eV": -3.11, "lower_mark_eV": -4.1, "upper_mark_eV": -0.9}, "F 2p": {"electrons_per_atom": 5.7, "centre_eV": -2.13, "lower_mark_eV": -3.8, "upper_mark_eV": -0.8}}, "shares_within_0.3_eV_of_the_valence_band_top_percent": {"F 2p": 55, "Tl 6s": 40, "Zn 3d": 3, "Tl 6p": 1, "the rest": 2}, "shares_within_0.3_eV_of_the_conduction_band_bottom_percent": {"Tl 6p": 78, "F 2p": 7, "Tl 6s": 2, "the rest": 12}, "shares_of_the_highest_filled_state_percent": {"F 2p": 54, "Tl 6s": 45, "the rest": 1}, "shares_of_the_lowest_empty_state_percent": {"Tl 6p": 80, "F 2p": 6, "Tl 6s": 2, "the rest": 13}}, "structure": {"cell": {"a": 7.721, "c": 18.848}, "sites": [["Rb", "9d", 0.5, 0, 0.5], ["Tl", "9e", 0.5, 0, 0], ["Zn", "3b", 0, 0, 0.5], ["F", "6c", 0, 0, 0.2501], ["F", "18h", 0.1266, 0.8734, 0.5638]], "relaxed_in": "r²SCAN", "starting_structure": "a calculated one from the Alexandria database"}, "ground_state": {"method": "r²SCAN", "program": "our DFT code", "energy_above_hull_meV_per_atom": 71, "magnetic_order": "none"}, "notes_on_the_results": {"notes": ["The highest energy at which Rb 4p holds most of the states is −8.36 eV, and the next band begins 3.70 eV above that."]}, "run_times": {"this_property": ["Our DFT code, r²SCAN single point with density of states (15 atoms, 4×4×4 k-mesh, 9×9×9 k-mesh for the density of states): 19 s on 16 vCPUs (Intel Xeon)."]}}